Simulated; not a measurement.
{"formula": "NiCu2Zn2", "space_group": "Cmmm", "property": "Bader charges", "method": {"name": "r²SCAN, with Bader's analysis of the density", "program": "our DFT code", "known_error": "In our tests on over 100 crystals, our DFT code's and VASP's mean charges of an element differed by 0.01 e in the median, and by about 0.3 e at most, in perchlorates, where our DFT code's match a calculation with all the electrons."}, "notes": ["A Bader charge is not an oxidation state: in a salt it's usually smaller, and in an alloy it also counts how the atoms share the space.", "Our own script averages the atoms' charges, and gives any maximum of the density on a bond between two like atoms of a non-metal or metalloid to those atoms.", "Electrons between the atoms, as in an electride, count as an atom's unless the density has a maximum there."], "structure": {"cell": {"a": 2.595, "b": 18.412, "c": 2.557}, "sites": [["Ni", "2a", 0, 0, 0], ["Cu", "4i", 0, 0.1933, 0], ["Zn", "4j", 0, 0.4069, 0.5]], "relaxed_in": "r²SCAN", "starting_structure": "a calculated one from the Alexandria database"}, "values": {"mean_charges_e": {"Ni": -0.24, "Cu": -0.07, "Zn": 0.19}, "mean_basin_volumes_Å3": {"Ni": 11.8, "Cu": 13.1, "Zn": 11.6}}, "ground_state": {"method": "r²SCAN", "program": "our DFT code", "energy_above_hull_meV_per_atom": 93, "magnetic_order": "none"}, "run_times": {"this_property": ["Our DFT code, r²SCAN single point with Bader charges (5 atoms, 1,440 k-points): 25 s on 4 vCPUs (Intel Xeon)."]}}